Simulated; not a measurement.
{"material": "amorphous Al₀.₅Ti₀.₅O₁.₅N₀.₁₇ on GaN", "family": "amorphous insulators on GaN and silicon carbide", "design": {"channel": "GaN", "host": "Al", "guest": "Ti", "share": 0.5, "nitrogen": 0.1}, "what": "one cell of amorphous Al₀.₅Ti₀.₅O₁.₅N₀.₁₇", "formula": "Al21Ti21N7O63", "method": "Quenched from the melt with the learned potential PET-MAD, which also gave the vibrations, and relaxed with its cell in r²SCAN (our DFT code). The gap with vibrations is from one snapshot, so its difference from the gap at rest is noisy. A gap is at Γ. It passes over one filled level for every 20 anions, and up to as many empty ones that are spread over fewer than ten atoms. The optical permittivity is from r²SCAN in VASP.", "check_against_measurements": {"summary": "Barriers for holes were compared with 18 photoemission values from three groups, mostly of simple oxides on GaN. A change of insulator within one group's values was 0.63 eV off, against 1.03 eV for predicting no change, but among the metal oxides alone it was hardly better than predicting no change. Barriers for electrons failed the same check (1.6 eV off, no better than no change), and oxynitrides, the interface's own dipole and the other properties are unchecked.", "properties": {"barrier for holes": {"bar": "missed, with an error in a change of 0.63 eV, where 0.5 was allowed and predicting no change gives 1.03", "least_change_taken_as_resolved": "0.65 eV"}}, "failed": {"barrier for electrons": "an error in a change of 1.63 eV, against a bar of 0.50 and 1.60 for predicting no change"}}, "known_limit": "Against 12 measured cases on GaN and SiC, ten of this method's conduction edges were within about 0.8 eV, as often high as low. MgO's was about 3 eV too low, and that of an oxide of Al and Ti 1.5 eV too high. So a change in the barrier for electrons between insulators was no better than predicting none.", "caveats": ["By our own rule, a cell is partly crystallised if its cations' strongest Bragg peak is over half a perfect crystal's. Glassy ones have 0.15 to 0.4 of it, and some lie between.", "The hybrid's gaps of these glasses can miss those of real films by about 2 eV either way. Silica's is 9.9 eV against a measured 8.9 (Afanas'ev and Stesmans, 2000), and MgO's barriers on GaN are 2.3 eV for holes and 0.1 for electrons, against a measured 1.2 and 2.8 (Supardan and colleagues, 2019)."], "quench_ps": 13.8, "partly_crystallised": false, "density_g_cm3": 3.112, "optical_permittivity_zz": 3.907, "gap_ev": {"r2scan": 2.896, "hse06": 3.971, "dielectric_dependent_pbe0": 4.783, "dielectric_dependent_pbe0_with_vibrations": 4.611}, "cations": {"Al": {"anions_around": 4.429, "median_bond_angstrom": 1.813}, "Ti": {"anions_around": 5.048, "median_bond_angstrom": 1.929}}, "largest_force_left_ev_angstrom": 0.038, "structure_from_learned_potential": {"lattice_angstrom": [[11.28, 0.0, 0.0], [0.0, 11.28, 0.0], [0.0, 0.0, 11.28]], "sites_fractional": [["O", 0.7471, 0.9582, 0.2714], ["O", 0.4286, 0.4532, 0.2455], ["O", 0.9607, 0.3296, 0.225], ["Al", 0.356, 0.465, 0.8099], ["O", 0.8604, 0.2567, 0.6181], ["Ti", 0.6918, 0.2412, 0.9911], ["Ti", 0.5419, 0.4783, 0.1447], ["O", 0.2658, 0.1481, 0.2021], ["Ti", 0.3648, 0.0145, 0.197], ["O", 0.9512, 0.5553, 0.661], ["O", 0.9107, 0.5737, 0.9174], ["O", 0.7109, 0.0766, 0.7094], ["N", 0.7921, 0.3688, 0.0686], ["O", 0.7409, 0.6647, 0.358], ["O", 0.6863, 0.589, 0.0175], ["Ti", 0.226, 0.4246, 0.5866], ["Al", 0.5628, 0.3558, 0.7077], ["Ti", 0.9501, 0.2893, 0.0464], ["O", 0.3088, 0.57, 0.5308], ["Ti", 0.9644, 0.5112, 0.5018], ["O", 0.8992, 0.55, 0.1836], ["Al", 0.9002, 0.648, 0.3163], ["Al", 0.3736, 0.523, 0.3826], ["Al", 0.3986, 0.7325, 0.1878], ["O", 0.5239, 0.9722, 0.663], ["O", 0.6598, 0.4853, 0.2584], ["O", 0.6022, 0.8601, 0.4428], ["O", 0.2988, 0.7518, 0.0611], ["Al", 0.4432, 0.2534, 0.9578], ["O", 0.6488, 0.375, 0.5524], ["N", 0.5412, 0.128, 0.9109], ["O", 0.2915, 0.2601, 0.0048], ["Al", 0.8732, 0.9068, 0.1807], ["O", 0.3257, 0.8677, 0.8335], ["N", 0.2712, 0.2779, 0.6502], ["O", 0.9189, 0.0201, 0.7855], ["Ti", 0.1879, 0.1509, 0.7383], ["O", 0.1438, 0.8273, 0.375], ["Al", 0.29, 0.7939, 0.3969], ["N", 0.6699, 0.0986, 0.4636], ["O", 0.8324, 0.4488, 0.4213], ["Al", 0.8411, 0.7031, 0.6111], ["O", 0.9276, 0.6816, 0.4803], ["O", 0.5493, 0.3308, 0.0504], ["O", 0.6839, 0.1059, 0.09], ["Ti", 0.6532, 0.9571, 0.5576], ["Al", 0.2171, 0.6328, 0.0002], ["Al", 0.319, 0.8879, 0.9824], ["Al", 0.4457, 0.6105, 0.599], ["N", 0.2989, 0.0514, 0.6753], ["O", 0.7177, 0.6086, 0.5931], ["O", 0.6904, 0.2961, 0.8058], ["Ti", 0.371, 0.1641, 0.5816], ["O", 0.7625, 0.782, 0.1446], ["Al", 0.9942, 0.1702, 0.282], ["Ti", 0.002, 0.631, 0.8058], ["O", 0.3209, 0.8376, 0.5381], ["O", 0.5033, 0.0825, 0.2458], ["O", 0.1434, 0.5503, 0.1078], ["O", 0.1105, 0.2017, 0.3897], ["O", 0.5156, 0.5672, 0.4585], ["O", 0.0668, 0.3847, 0.5381], ["O", 0.1236, 0.1147, 0.901], ["O", 0.5499, 0.7895, 0.2108], ["Ti", 0.0092, 0.8922, 0.3936], ["Al", 0.5601, 0.0992, 0.7537], ["O", 0.069, 0.3683, 0.9879], ["O", 0.1311, 0.6792, 0.8808], ["O", 0.6301, 0.8624, 0.9613], ["O", 0.3489, 0.8758, 0.2733], ["O", 0.4752, 0.4932, 0.6977], ["Ti", 0.6755, 0.8047, 0.3073], ["O", 0.337, 0.6632, 0.3167], ["Al", 0.0622, 0.4709, 0.2189], ["O", 0.3502, 0.1544, 0.4199], ["Ti", 0.8137, 0.1896, 0.7563], ["O", 0.9898, 0.9394, 0.5437], ["O", 0.0361, 0.1566, 0.1107], ["Ti", 0.3822, 0.872, 0.6813], ["O", 0.9321, 0.7663, 0.7327], ["O", 0.0627, 0.1518, 0.646], ["O", 0.4863, 0.6272, 0.0985], ["Ti", 0.9665, 0.0552, 0.9365], ["Ti", 0.7918, 0.3869, 0.2451], ["O", 0.4456, 0.9506, 0.0619], ["N", 0.8626, 0.1912, 0.9303], ["Al", 0.9145, 0.9137, 0.6746], ["O", 0.2241, 0.4936, 0.7319], ["Ti", 0.7464, 0.2443, 0.4735], ["O", 0.9747, 0.0114, 0.2788], ["O", 0.9022, 0.1969, 0.4155], ["O", 0.7792, 0.8581, 0.6077], ["O", 0.295, 0.3884, 0.4224], ["O", 0.1876, 0.3642, 0.2076], ["Al", 0.19, 0.1389, 0.053], ["Al", 0.0087, 0.2313, 0.5266], ["Ti", 0.6736, 0.5251, 0.4698], ["Al", 0.8274, 0.5339, 0.0404], ["O", 0.9303, 0.7955, 0.2791], ["Al", 0.2147, 0.4021, 0.0524], ["O", 0.3031, 0.5026, 0.9569], ["Ti", 0.6336, 0.7369, 0.06], ["O", 0.4677, 0.736, 0.681], ["O", 0.0379, 0.5484, 0.3539], ["O", 0.5148, 0.2129, 0.656], ["Ti", 0.2526, 0.2541, 0.3341], ["Al", 0.5837, 0.0047, 0.0078], ["O", 0.4479, 0.343, 0.8349], ["N", 0.7157, 0.2544, 0.3003], ["Ti", 0.6558, 0.0984, 0.287], ["O", 0.2362, 0.9902, 0.0631], ["O", 0.9211, 0.9447, 0.0381]]}, "structure_after_r2scan": {"lattice_angstrom": [[11.652, -0.148, 0.073], [-0.148, 11.275, -0.137], [0.073, -0.137, 10.879]], "sites_fractional": [["O", 0.7554, 0.9568, 0.2707], ["O", 0.4327, 0.453, 0.2373], ["O", 0.9633, 0.3378, 0.2201], ["Al", 0.3675, 0.4673, 0.8166], ["O", 0.869, 0.2555, 0.6239], ["Ti", 0.6872, 0.2422, 0.9921], ["Ti", 0.5499, 0.4825, 0.141], ["O", 0.2708, 0.1391, 0.1878], ["Ti", 0.3767, 0.03, 0.2501], ["O", 0.9812, 0.5432, 0.6776], ["O", 0.9013, 0.5893, 0.9239], ["O", 0.7016, 0.071, 0.7195], ["N", 0.7931, 0.3724, 0.0641], ["O", 0.7427, 0.6706, 0.3689], ["O", 0.6739, 0.5788, 0.0204], ["Ti", 0.2312, 0.419, 0.5835], ["Al", 0.5648, 0.3573, 0.7116], ["Ti", 0.9508, 0.2982, 0.0379], ["O", 0.3208, 0.5598, 0.5333], ["Ti", 0.9669, 0.5088, 0.5139], ["O", 0.8818, 0.5549, 0.1906], ["Al", 0.8987, 0.6483, 0.3257], ["Al", 0.3818, 0.5178, 0.3796], ["Al", 0.4037, 0.7381, 0.1939], ["O", 0.5151, 0.9812, 0.6513], ["O", 0.6592, 0.4799, 0.2661], ["O", 0.6027, 0.8664, 0.4419], ["O", 0.2995, 0.7544, 0.0721], ["Al", 0.4393, 0.2529, 0.9622], ["O", 0.6541, 0.3749, 0.5602], ["N", 0.5275, 0.127, 0.9144], ["O", 0.2872, 0.2612, 0.9966], ["Al", 0.8727, 0.9009, 0.1751], ["O", 0.3394, 0.8647, 0.8418], ["N", 0.274, 0.2674, 0.635], ["O", 0.9155, 0.0304, 0.7745], ["Ti", 0.1863, 0.1486, 0.7256], ["O", 0.1488, 0.8214, 0.3512], ["Al", 0.282, 0.7852, 0.4034], ["N", 0.6842, 0.1044, 0.4687], ["O", 0.8321, 0.4467, 0.4306], ["Al", 0.8217, 0.7178, 0.6068], ["O", 0.9215, 0.6699, 0.4934], ["O", 0.5515, 0.3297, 0.0539], ["O", 0.6729, 0.1034, 0.0892], ["Ti", 0.6542, 0.9663, 0.5608], ["Al", 0.2163, 0.6356, 0.0065], ["Al", 0.3056, 0.8937, 0.9948], ["Al", 0.454, 0.6086, 0.6006], ["N", 0.301, 0.049, 0.6716], ["O", 0.714, 0.6091, 0.606], ["O", 0.6876, 0.2898, 0.8133], ["Ti", 0.3748, 0.1552, 0.5738], ["O", 0.7599, 0.7783, 0.1374], ["Al", 0.9942, 0.1715, 0.2711], ["Ti", 0.9967, 0.645, 0.8126], ["O", 0.2912, 0.8191, 0.5569], ["O", 0.5193, 0.0876, 0.2676], ["O", 0.1421, 0.5471, 0.1123], ["O", 0.1113, 0.1977, 0.3772], ["O", 0.5218, 0.5593, 0.4575], ["O", 0.0737, 0.3827, 0.5311], ["O", 0.1148, 0.1309, 0.8856], ["O", 0.5539, 0.7967, 0.2123], ["Ti", 0.0243, 0.8986, 0.3761], ["Al", 0.5547, 0.1033, 0.7531], ["O", 0.0698, 0.3722, 0.9754], ["O", 0.1297, 0.6794, 0.8861], ["O", 0.6029, 0.8643, 0.9676], ["O", 0.3616, 0.8759, 0.2962], ["O", 0.486, 0.5002, 0.7071], ["Ti", 0.6802, 0.8059, 0.3087], ["O", 0.3412, 0.6592, 0.3209], ["Al", 0.071, 0.4656, 0.2267], ["O", 0.3397, 0.1272, 0.4015], ["Ti", 0.8124, 0.1812, 0.76], ["O", 0.9981, 0.9282, 0.534], ["O", 0.0352, 0.1632, 0.1007], ["Ti", 0.381, 0.8698, 0.6828], ["O", 0.9209, 0.7693, 0.7289], ["O", 0.0687, 0.1399, 0.6269], ["O", 0.4875, 0.6318, 0.1], ["Ti", 0.9683, 0.0586, 0.9351], ["Ti", 0.795, 0.3944, 0.2436], ["O", 0.4196, 0.9715, 0.0826], ["N", 0.8597, 0.1883, 0.9327], ["Al", 0.9178, 0.9157, 0.6665], ["O", 0.2408, 0.4787, 0.7352], ["Ti", 0.7586, 0.2513, 0.4754], ["O", 0.976, 0.0121, 0.2646], ["O", 0.9086, 0.2003, 0.4099], ["O", 0.7815, 0.8699, 0.5994], ["O", 0.3076, 0.3762, 0.4163], ["O", 0.1881, 0.3591, 0.2049], ["Al", 0.1882, 0.1318, 0.0401], ["Al", 0.0121, 0.2325, 0.5228], ["Ti", 0.6751, 0.5226, 0.473], ["Al", 0.8155, 0.5414, 0.0432], ["O", 0.9287, 0.7952, 0.2811], ["Al", 0.2123, 0.4012, 0.0438], ["O", 0.3047, 0.5082, 0.9626], ["Ti", 0.6259, 0.7361, 0.0573], ["O", 0.4773, 0.7453, 0.6665], ["O", 0.0349, 0.5502, 0.358], ["O", 0.5126, 0.2152, 0.6529], ["Ti", 0.2491, 0.2494, 0.3222], ["Al", 0.5584, 0.0069, 0.0169], ["O", 0.4521, 0.3456, 0.8396], ["N", 0.7295, 0.2539, 0.2985], ["Ti", 0.6713, 0.0981, 0.2851], ["O", 0.1909, 0.9789, 0.029], ["O", 0.9144, 0.9431, 0.0275]]}, "run_times": ["r²SCAN and HSE06 on the channel's crystal in our DFT code (4 atoms): 11 s on 16 vCPUs (Intel Xeon).", "melt, quench and vibrations of the glass with PET-MAD, 6 runs (112 atoms): 2,227 to 2,305 s each on 4 vCPUs (AMD EPYC).", "r²SCAN relaxation of the glass in our DFT code, 6 runs (112 atoms): 220 to 938 s each on 16 vCPUs (AMD EPYC).", "levels of the glass in our DFT code, once with HSE06 and twice with dielectric-dependent PBE0, 6 runs (112 atoms): 280 to 652 s each on 16 vCPUs (AMD EPYC).", "melt and quench of the insulator on the channel with PET-MAD, 10 runs (294 atoms): 1,378 to 2,989 s each on 16 vCPUs (AMD EPYC).", "r²SCAN relaxation of the stack in our DFT code, 10 runs (384 atoms): 382 to 1,257 s each on 16 vCPUs (AMD EPYC, Intel Xeon)."]}